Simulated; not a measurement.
{"formula": "ZrFe4P2", "space_group": "P4_2/mnm", "property": "dilute substitutional solute", "of": {"solute": "Mn"}, "method": {"name": "r²SCAN supercell, relaxed in a fixed cell and corrected for its strain", "program": "dft", "known_error": "In pure non-magnetic metals, plain r²SCAN missed 22 measured heats of solution by 0.13 eV on average and up to 0.5, 32 changes of volume by 0.6 Å³ and up to 3.8, with transition metals' the worst, and 18 bindings with a vacancy by 0.07 eV and up to 0.2, and all three heats at saturation were 0.3 to 0.7 eV too high; no compound was checked; no magnet was checked in this functional."}, "notes": ["One atom of Mn took the place of one of Fe or Zr or P in a ferromagnetic supercell of 56 atoms that repeats every 9.9 Å, and the atoms were relaxed in the fixed cell. Each of three unlike sites was calculated.", "The remaining notes are on the crystal's structure and ground state.", "r²SCAN can give a metal moments that are too large, or that the real one lacks, and can choose the wrong order."], "structure": {"cell": {"a": 7.029, "c": 3.637}, "sites": [["Zr", "2a", 0, 0, 0], ["Fe", "8i", 0.1598, 0.5898, 0], ["P", "4f", 0.289, 0.289, 0]], "relaxed_in": "r²SCAN", "starting_structure": "a calculated one from the Materials Project"}, "values": {"replaces": "Fe", "heat_of_solution_from_its_element_eV": 0.09, "chemical_potential_of_the_replaced_atom_for_that_heat_from_its_element_eV": -0.03, "heat_of_solution_at_saturation_eV": 0.51, "change_of_volume_Å3_per_solute_atom": -0.5, "solute_moment_μB": -2.7}, "ground_state": {"method": "r²SCAN", "program": "dft", "energy_above_hull_meV_per_atom": 0, "magnetic_order": "ferromagnetic"}, "notes_on_the_results": {"notes": ["Its heat of solution on Fe is 0.09 eV, counted from antiferromagnetic δ-Mn (space group Im-3m, lower in r²SCAN than its usual form). That is for the growth of the host that favours the solute most, with a chemical potential, counted from the element at 0 K, of −0.03 eV for Fe, in equilibrium with solid ZrP from the Materials Project and solid ZrFe₅P₃ from our own calculations. The heat would be 0.67 eV on Zr and 2.08 eV on P, in the growth that favours each. So those differences needn't be site preferences. The Mn prefers the site of Fe to that of Zr by 0.64 eV where the host is grown poorest in Fe, the site of Fe to that of Zr by 0.55 eV where it is poorest in Zr, and the site of Fe to that of Zr by 0.73 eV where it is poorest in P. At saturation the heat on Fe is 0.51 eV, with chemical potentials, counted from the elements at 0 K, of −0.39 eV for Mn and 0.00 eV for Fe, in equilibrium with elemental Fe, solid ZrP from the Materials Project and solid MnFeP (structure by analogy). That heat depends on how stable solid MnFeP really is, for which only a predicted structure was used. The higher the heat at saturation, the less dissolves.", "With the Mn on Fe, relaxing moves the nearest atoms: 3 P by 0.01 Å inwards; 6 Fe by between 0.03 Å inwards and 0.16 Å outwards. The Mn stays on the site, and as nearest neighbours has 3 P at 2.30 Å and 6 Fe at 2.55 to 2.63 Å. By the cell's stress and the host's bulk modulus, each atom of Mn would shrink the crystal by 0.5 Å³, or 4% of a mean atom's volume. The Mn has a moment of 2.68 μB, against the host's. It changes the crystal's net moment by −6.27 μB.", "On Zr the Mn would change the volume by −2.6 Å³, has a moment of 3.99 μB along the host's, and has 6 P at 2.77 to 2.91 Å and 12 Fe at 3.04 to 3.10 Å. On P it would change the volume by +3.2 Å³, has a moment of 3.11 μB against the host's, and has 6 Fe at 2.37 Å.", "No site between the atoms was calculated. Each cell was relaxed again after the Mn had been pushed 0.3 Å off its place, so that no symmetry could hold it. That gained no more than 0.02 eV. A lower form may still have been missed. Zero-point motion and the entropy of vibrations are left out."]}, "run_times": {"this_property": ["Choice of a supercell: 1 s on 16 vCPUs (Intel Xeon).", "r²SCAN single point, 12 runs (spin-polarised): from 19 s (14 atoms, 800 k-points) to 8.1 min (56 atoms, 200 k-points) on 16 vCPUs, summing to 22 min.", "r²SCAN relaxation in a fixed cell, 9 runs (56 atoms, 3×3×3 k-mesh, spin-polarised): from 51 s (4 steps) to 3.1 min (7 steps) on 16 vCPUs, summing to 19 min.", "Together these used 11 vCPU-hours.", "Its runs, timed or not, include those on the perfect crystal, but not any shared ones behind its elements' energies and its competing phases."]}}